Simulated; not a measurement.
{"formula": "Cs2PdI3Br", "space_group": "Amm2", "property": "electric field gradients and quadrupole couplings", "method": {"name": "r²SCAN+rVV10", "program": "dft", "known_error": "In our tests on 74 crystals, 83 quadrupole couplings of various elements lay typically 10% from the measured ones, and within 25% four times in five, though small ones can be far off."}, "notes": ["The gradients are for atoms at rest. Vzz is the tensor's principal value of largest size. A coupling is the size of eQVzz/h, for the isotope's tabulated quadrupole moment Q (Stone, IAEA, INDC(NDS)-0833, 2021). A site's number counts its element's sites in the structure's order.", "Spin–orbit coupling is left out, which can move the gradients at and beside I. In our tests it moved some heavy elements' by next to nothing, and Bi's in Bi₂Se₃ by over half.", "The remaining notes are on the crystal's structure and ground state.", "In our tests on compounds of Rh, Ir, Pd, Pt or Au with oxygen or a halogen, the gap in r²SCAN+rVV10 was typically 30 to 50% narrower than HSE06's, which may itself be too wide.", "With spin–orbit coupling a gap in r²SCAN+rVV10 is usually too narrow, so it needn't be nearer the real one than the gap without."], "caution": "Some of these results are doubtful; see the notes after them.", "structure": {"cell": {"a": 5.004, "b": 11.007, "c": 11.812}, "sites": [["Cs", "4d", 0, 0.2348, 0], ["Pd", "2b", 0.5, 0, 0.2501], ["I", "2b", 0.5, 0, 0.4712], ["I", "4e", 0.5, 0.2402, 0.2497], ["Br", "2b", 0.5, 0, 0.0387]], "relaxed_in": "r²SCAN+rVV10", "starting_structure": "a calculated one from the Open Quantum Materials Database"}, "values": {"sites": {"Cs": {"Vzz_1e21_V_per_m2": 3.39, "asymmetry": 0.96, "isotope": "133Cs", "quadrupole_coupling_size_MHz": 0.281, "highest_NQR_line_MHz": 0.054}, "Pd": {"Vzz_1e21_V_per_m2": null}, "I1": {"Vzz_1e21_V_per_m2": 59.4, "asymmetry": 0.2, "isotope": "127I", "quadrupole_coupling_size_MHz": 988, "highest_NQR_line_MHz": 294}, "I2": {"Vzz_1e21_V_per_m2": 54.4, "asymmetry": 0.18, "isotope": "127I", "quadrupole_coupling_size_MHz": 905, "highest_NQR_line_MHz": 270}, "Br": {"Vzz_1e21_V_per_m2": 33.2, "asymmetry": 0.25, "Vzz_axis": "along c (towards a neighbouring Pd)", "isotope": "79Br", "quadrupole_coupling_size_MHz": 248, "highest_NQR_line_MHz": 125}}}, "ground_state": {"method": "r²SCAN+rVV10", "program": "dft", "energy_above_hull_meV_per_atom": 43, "magnetic_order": "none"}, "notes_on_the_results": {"notes": ["In 10²¹ V/m², Vzz comes out as −16.0 (asymmetry 0.05) at Pd. That isn't given as a value, since it's what is left of large parts that cancel, on which our codes have disagreed.", "By Löwdin's projections, Br's p orbital along the axis of Vzz holds 1.63 electrons, and the two across it 1.86 each on average. These counts move charge from anions to cations, so they compare only between sites with like neighbours, and to about 0.03 electron. In our tests such counts followed large changes of a gradient, but not always those of about 10%.", "Where the asymmetry is near 1, Vzz's sign and axis say little."]}, "run_times": {"this_property": ["r²SCAN+rVV10 single point with electric field gradients (7 atoms, 128 k-points): 31 s on 4 vCPUs (Intel Xeon).", "r²SCAN+rVV10 single point (7 atoms, 128 k-points): 57 s on 4 vCPUs (Intel Xeon).", "Together these used 5.9 vCPU-minutes."]}}